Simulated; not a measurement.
{"formula": "ScAu4", "space_group": "I4/m", "property": "phonon spectrum", "method": {"name": "harmonic phonons by finite displacements in r²SCAN", "program": "The DFT code for the forces and phonopy 4.13 for the interpolation, with our own scripts for the force constants and sums", "known_error": "In our tests on crystals that r²SCAN makes metals without moments, the entropy at 298 K was typically 2% from the measured one and at worst 13% too low (13 crystals), the highest optical frequency at Γ, without any longitudinal shift, typically 4% and at worst 14% (14), and the zone's boundary wasn't tested."}, "notes": ["The force constants are from frozen waves at 8 distinct wavevectors, on a superlattice that is at least 13 Å across.", "The electrons are smeared by 0.15 eV, which weakens any anomaly that comes from the Fermi surface.", "The sums over the modes are given whether or not the crystal survives to each temperature, and leave out anharmonicity, thermal expansion and the electrons' part.", "The k-points can move a metal's low modes far: in our tests a denser mesh raised one by half in one metal, and made a large imaginary one real in another.", "An instability that the Fermi surface causes between the calculated wavevectors could be missed, as could a weak one to a uniform strain.", "The Debye temperature is that of a Debye spectrum with the same mean frequency, and can lie far from the usual one, which rests on the sound waves.", "The dispersion's lines are in the reciprocal axes of the conventional cell, and run from Γ up to the wave that doubles the primitive cell. A point with * is interpolated, which is least sure for the lowest branches, and can make a real mode imaginary.", "Wavevectors q are in the reciprocal axes of the conventional cell. After ≡ comes the shortest equivalent one.", "The values leave out spin–orbit coupling."], "structure": {"cell": {"a": 6.611, "c": 4.051}, "sites": [["Sc", "2a", 0, 0, 0], ["Au", "8h", 0.203, 0.3976, 0]], "relaxed_in": "r²SCAN", "starting_structure": "a calculated one from the Materials Project"}, "values": {"has_imaginary_modes": false, "highest_frequency_cm-1": 225, "optical_frequencies_at_gamma_cm-1": [70, 83, 89, 98, 98, 101, 101, 118, 130, 212, 213, 213], "frequencies_at_zone_boundary_cm-1": {"q = (1/2, 1/2, 0)": [48, 53, 58, 58, 79, 82, 86, 96, 96, 115, 120, 125, 210, 210, 224], "q = (0, 0, 1) ≡ (1, 0, 0)": [54, 68, 68, 68, 69, 69, 75, 106, 106, 115, 118, 118, 212, 223, 223], "q = (1/2, 0, 1/2)": [59, 62, 64, 68, 70, 70, 84, 91, 97, 120, 127, 128, 208, 212, 225]}, "dispersion_cm-1": {"(ζ, 0, 0)": {"ζ = 0": [0, 0, 0, 70, 83, 89, 99, 99, 101, 101, 118, 130, 212, 213, 213], "ζ = 1/4*": [21, 24, 41, 70, 78, 82, 94, 99, 101, 108, 120, 128, 212, 213, 215], "ζ = 1/2*": [38, 44, 68, 71, 73, 76, 85, 92, 104, 115, 117, 126, 211, 216, 220], "ζ = 3/4*": [50, 59, 65, 69, 70, 76, 83, 98, 106, 113, 117, 122, 212, 221, 222], "ζ = 1": [54, 68, 68, 68, 69, 69, 75, 106, 106, 115, 118, 118, 212, 223, 223]}, "(ζ, ζ, 0)": {"ζ = 0": [0, 0, 0, 70, 83, 89, 99, 99, 101, 101, 118, 130, 212, 213, 213], "ζ = 1/8*": [13, 17, 30, 70, 80, 84, 96, 100, 101, 105, 119, 129, 212, 212, 215], "ζ = 1/4*": [26, 33, 57, 68, 76, 76, 91, 99, 102, 110, 119, 128, 211, 211, 219], "ζ = 3/8*": [39, 47, 61, 68, 76, 77, 85, 97, 100, 114, 119, 126, 210, 210, 223], "ζ = 1/2": [48, 53, 58, 58, 79, 82, 86, 96, 96, 115, 120, 125, 210, 210, 224]}, "(0, 0, ζ)": {"ζ = 0": [0, 0, 0, 70, 83, 89, 99, 99, 101, 101, 118, 130, 212, 213, 213], "ζ = 1/4*": [39, 39, 64, 65, 80, 80, 84, 88, 109, 114, 114, 135, 209, 209, 219], "ζ = 1/2*": [63, 63, 63, 69, 69, 79, 80, 83, 112, 112, 112, 138, 210, 210, 223], "ζ = 3/4*": [59, 63, 63, 67, 73, 74, 74, 94, 107, 107, 127, 128, 218, 218, 219], "ζ = 1": [54, 68, 68, 68, 69, 69, 75, 106, 106, 115, 118, 118, 212, 223, 223]}}, "density_of_states": {"bin_width_cm-1": 20, "percent_of_modes": [0, 2, 10, 25, 18, 13, 11, 0, 0, 0, 15, 5]}, "mean_frequency_cm-1": 111, "mean_frequency_by_element_cm-1": {"Sc": 207, "Au": 87}, "debye_temperature_of_the_mean_frequency_K": 214, "widest_gap_cm-1": 70, "branch_groups": [{"branches": 12, "range_cm-1": [0, 138], "kinetic_energy_percent": {"Au": 98}}, {"branches": 3, "range_cm-1": [208, 225], "kinetic_energy_percent": {"Sc": 94}}], "zero_point_energy_meV_per_atom": 20.7, "vibrational_free_energy_meV_per_atom": {"50 K": 19, "100 K": 12, "200 K": -16, "298 K": -56, "600 K": -224, "1000 K": -505}, "vibrational_entropy_J_per_K_mol_atoms": {"50 K": 7.7, "100 K": 19.2, "200 K": 34.4, "298 K": 43.9, "600 K": 61.1, "1000 K": 73.8}, "isochoric_heat_capacity_J_per_K_mol_atoms": {"50 K": 12.8, "100 K": 19.9, "200 K": 23.4, "298 K": 24.2, "600 K": 24.8, "1000 K": 24.9}, "isochoric_specific_heat_at_298_K_J_per_g_K": 0.145, "mean_on_site_force_constant_N_per_m": {"Sc": 117, "Au": 99}, "rms_displacement_along_one_axis_at_298_K_Å": {"Sc": 0.08, "Au": 0.087}, "rms_displacement_along_one_axis_at_0_K_Å": {"Sc": 0.044, "Au": 0.033}, "rms_displacement_by_axis_at_298_K_Å": {"Sc": {"c": 0.079, "perpendicular to c": 0.08}, "Au": {"c": 0.087, "perpendicular to c": 0.087}}}, "ground_state": {"method": "r²SCAN", "program": "dft", "energy_above_hull_meV_per_atom": 0, "magnetic_order": "none"}, "notes_on_the_results": {"notes": ["The zone's boundary is listed only where a wave doubles the cell. The softest mode there has 94% of its kinetic energy on Au, and moves the atoms mostly perpendicular to c. Au moves furthest."]}, "run_times": {"this_property": ["r²SCAN single point (5 atoms, 1,536 k-points): 23 s on 4 vCPUs (AMD EPYC).", "r²SCAN single point, 42 runs: from 25 s (5 atoms, 1,536 k-points) to 8.9 min (30 atoms, 256 k-points) on 16 vCPUs (AMD EPYC), summing to 94 min.", "phonopy, phonon spectrum and thermal properties from given force constants (5 atoms): 2 s on 4 vCPUs (AMD EPYC).", "phonopy, phonon density of states from given force constants (5 atoms): 2 s on 4 vCPUs (AMD EPYC).", "phonopy, phonon dispersion from given force constants (5 atoms): 1 s on 4 vCPUs (AMD EPYC).", "Together these used 25 vCPU-hours."]}}